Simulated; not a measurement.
{"formula": "LiSr4Si4N8F", "space_group": "P4nc", "property": "electronic permittivity and Born charges", "method": {"name": "HSE06 perturbation theory, with the ions held, on the structure from r²SCAN", "program": "dft", "known_error": "In our tests of HSE06 on 19 crystals without moments, the electronic permittivity was typically 2% from the measured one, and at worst 35% too low."}, "notes": ["The indices and the reflectance, at normal incidence, hold well below the gap and above the vibrations, and the polarisability is by Clausius and Mossotti's relation. A single permittivity is a mean over directions, and the single index and the reflectance follow from the mean electronic permittivity. The principal indices are listed lowest first, and the birefringence is their spread.", "Tensors have x along a and y in the plane of a and b, and a Born tensor is that of the atom at its site's listed position, with a row for each direction of the field. An element's sites are numbered in the structure's order.", "The structure's stability wasn't tested in HSE06.", "The remaining notes are on the crystal's structure and ground state.", "The gap in r²SCAN is typically 20 to 30% too narrow, by our tests."], "caution": "Some of these results are doubtful; see the notes after them.", "structure": {"cell": {"a": 9.319, "c": 5.5}, "sites": [["Li", "2a", 0, 0, -0.0009], ["Sr", "8c", 0.0561, 0.2667, 0.4102], ["Si", "8c", 0.1196, 0.7702, 0.9077], ["N", "8c", 0.0644, 0.2085, 0.9142], ["N", "8c", 0.1729, 0.675, 0.6568], ["F", "2a", 0, 0, 0.371]], "relaxed_in": "r²SCAN", "starting_structure": "a calculated one from the Materials Cloud three-dimensional crystals database, as copied in the data set Massive Atomic Diversity"}, "values": {"electronic_permittivity": 4.05, "refractive_index": 2.01, "principal_refractive_indices": [2.007, 2.007, 2.023], "birefringence": 0.016, "reflectance_below_the_gap": 0.113, "electronic_polarisability_Å3_per_formula_unit": 28.7, "electronic_permittivity_tensor": [[4.03, 0, 0], [0, 4.03, 0], [0, 0, 4.09]], "born_charges_e": [{"site": "Li", "mean": 0.9, "tensor": [[1.02, 0.01, 0], [-0.01, 1.02, 0], [0, 0, 0.66]]}, {"site": "Sr", "mean": 2.45, "tensor": [[2.81, -0.03, 0], [-0.03, 1.89, 0.03], [0, 0.04, 2.65]]}, {"site": "Si", "mean": 3.34, "tensor": [[3.48, -0.26, -0.02], [-0.08, 3.27, 0.05], [0, 0.02, 3.28]]}, {"site": "N1", "mean": -2.77, "tensor": [[-3.94, 0.5, 0.01], [0.32, -2.19, 0.03], [0.02, 0.03, -2.16]]}, {"site": "N2", "mean": -2.9, "tensor": [[-2.56, 0.45, 0.49], [0.44, -2.53, -0.51], [0.53, -0.55, -3.61]]}, {"site": "F", "mean": -1.4, "tensor": [[-1.46, -0.07, 0], [0.07, -1.46, 0], [0, 0, -1.28]]}]}, "ground_state": {"method": "r²SCAN", "program": "dft", "energy_above_hull_meV_per_atom": 0, "magnetic_order": "none"}, "notes_on_the_results": {"notes": ["Those differ slightly, which adds to the error of any difference between the runs, and can by itself fail a check.", "The field's k-mesh was a little too coarse. So HSE06's response is corrected by two thirds of the change that r²SCAN shows from that mesh to a converged one, since HSE06's electronic permittivity changed by about that share in our tests. Uncorrected, the mean electronic permittivity is 4.01."]}, "run_times": {"this_property": ["HSE06 single point (36 atoms, 8 k-points): 23 s on 16 vCPUs (AMD EPYC).", "HSE06 DFPT permittivity and Born charges with their ground state (36 atoms, 8 k-points): 11 min on 16 vCPUs (Intel Xeon).", "r²SCAN DFPT permittivity and Born charges with their ground state (36 atoms, 8 k-points): 91 s on 16 vCPUs (Intel Xeon).", "r²SCAN DFPT permittivity and Born charges with their ground state (36 atoms, 45 k-points, further k-points of its own for the field's response): 27 s on 16 vCPUs (AMD EPYC).", "Together these used 3.5 vCPU-hours."]}}